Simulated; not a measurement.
{"material": "amorphous SiO₂/largely crystalline HfO₂ with an oxide layer of 50% Nb and 50% Tb", "family": "dipole layers between amorphous silica and largely crystalline hafnia", "design": {"dopant": "Nb", "codopant": "Tb", "share": 50}, "added_cations_1e14_per_cm2": {"Nb": 3.63, "Tb": 3.63}, "method": "Learned potentials made this structure. NEP89 quenched the two films, and PET-MAD relaxed them, and then, with every mass set to 25 u, melted the middle of the stack at 5000 K, held it at 3200 K for 4.5 ps, cooled it to 1400 K in 9 ps and then to 100 K, and relaxed it. r²SCAN in our DFT code at 500 eV (PAW, Γ point, dipole correction) then relaxed it for up to 12 steps, towards 0.12 eV/Å. Atoms tagged 0 stayed where the potentials put them, and those tagged 2 moved as one body. The undoped stacks' and crystalline oxides' values were calculated beforehand in our DFT code, with the same PAW files. A threshold shift is the vacuum step of a blank, which is the same stack with a layer of HfO₂, less this stack's. The learned potential is poor for open 4f shells, so it melted Y in place of Tb, and only the DFT relaxation tells the two apart. There Tb is trivalent, with its 4f electrons held in the core, so their levels are left out of the gap.", "check_against_measurements": "This method missed its check: for six elements, differences between mean shifts were 0.32 V off, where 0.25 was allowed and predicting no change gives 0.44. That supports a large change's direction, and not its size. The other quantities are unchecked. No measured shift was compared for Nb. No measured shift was compared for Tb.", "limits": "There is no silicon channel, gate metal or fixed charge, and the layer was put at the interface by hand. The potentials have no explicit long-range electrostatics. PET-MAD's energies favour large dipoles more than r²SCAN's do, so it probably exaggerates differences between layers. The slab's free faces can set its gap. The melt's height is fixed by an assumed volume for each oxide, which the added thickness mostly repeats.", "note": "This is one small glass. Its step scatters from glass to glass by 0.6 to 1.2 V, depending on the layer, so only the mean of many is a prediction. A state's shares are as our DFT code divides it among the atoms, and another division would give other shares.", "caution": "Some of these results are doubtful; see the notes after them.", "zero_of_the_shifts": "The blank only adds HfO₂ to HfO₂, which should shift nothing, yet its vacuum step lies 0.26 ± 0.05 V from that of the stack with no layer, for an unknown cause. So the zero of these shifts is unsure by about that much, and those from the blank were mostly more negative than the measured ones. This layer's mean shift is negative from the blank and positive from the stack with no layer, so the calculation doesn't show which way it moves a threshold.", "threshold_shift_of_all_cells_V": {"mean": -0.138, "standard_error": 0.072, "cells": 128, "mean_from_the_stack_with_no_layer": 0.127}, "r2SCAN": {"vacuum_step_hafnia_less_silica_eV": -2.066, "slab_gap_eV": 3.933, "highest_filled_state_shares": {"O": 0.93, "Si": 0.0, "Hf": 0.03, "Tb": 0.04, "Nb": 0.0}, "lowest_empty_state_shares": {"O": 0.33, "Si": 0.0, "Hf": 0.07, "Tb": 0.01, "Nb": 0.58}, "threshold_shift_V": 0.421, "largest_force_left_eV_per_angstrom": 0.196, "dopants": {"Nb": {"effective_coordination_number": 4.34, "oxygen_bond_angstrom": 1.896, "share_of_its_oxygens_on_Si": 0.22, "share_of_its_oxygens_on_Hf": 0.56}, "Tb": {"effective_coordination_number": 5.53, "oxygen_bond_angstrom": 2.291, "share_of_its_oxygens_on_Si": 0.11, "share_of_its_oxygens_on_Hf": 0.78}}, "Si_O_Si_bridges": 44, "oxygens_on_one_Si": 8, "O_O_bonds": 0}, "structure_from_the_learned_potentials": {"cell_angstrom": [10.5, 10.5, 30.0], "elements": "O O O O O O Si Si Si O O O Si O Si Si Si Si O O O O O Si O O O Si O O Si O O O Si O O O Si O O Si O O O O O Si Si O Si O O O O O Si O O Si O Si O Si Si Si O O Si O O O O Hf Hf O Hf Hf O O Hf O O O Hf O O O O O O O Hf O Hf O O O O O Hf Hf O O O Hf Hf Hf O Hf O Hf O O O Hf O Hf O O O O O Hf O O O O O Hf O O Hf O Hf O O O Hf O O Hf Hf O Tb O O Nb O O Nb O O O O Tb Tb O Tb O Nb O O Nb O O O O", "tags": "110011000000110100011000011101011011011011000001000010111000010101010111122221121222212121222121212221222112111121121212212111122212111111112212111111111111111111111111", "positions_angstrom": [[0.934, 7.438, 11.859], [3.954, 5.083, 10.882], [2.245, 6.961, 6.228], [9.739, 0.756, 5.441], [1.051, 1.753, 11.719], [7.392, 10.06, 10.037], [4.377, 3.445, 7.009], [8.325, 4.834, 6.79], [2.793, 5.748, 7.156], [3.972, 4.904, 6.377], [1.731, 2.239, 9.079], [9.006, 8.667, 5.769], [4.258, 3.749, 11.785], [4.601, 1.036, 13.468], [6.05, 4.673, 9.017], [8.081, 10.068, 11.498], [5.438, 9.182, 6.845], [8.047, 7.608, 6.566], [8.058, 1.578, 7.212], [3.317, 2.662, 11.056], [4.05, 7.612, 10.924], [2.16, 9.079, 7.978], [0.265, 2.458, 7.018], [9.608, 6.411, 8.8], [4.755, 3.789, 8.569], [7.063, 4.266, 10.168], [5.322, 6.407, 13.175], [0.162, 8.807, 11.583], [3.973, 8.956, 6.17], [8.896, 3.545, 11.543], [6.451, 1.424, 7.09], [9.091, 0.824, 11.666], [2.145, 5.337, 14.841], [10.213, 9.863, 7.648], [10.04, 4.707, 11.354], [0.948, 4.12, 10.776], [1.187, 9.284, 5.571], [5.668, 6.206, 9.373], [10.449, 0.925, 12.538], [9.506, 5.06, 7.902], [9.539, 5.899, 10.347], [4.362, 7.547, 12.528], [5.422, 9.258, 8.489], [1.712, 4.614, 7.628], [3.032, 2.526, 6.895], [6.487, 8.022, 6.439], [5.645, 2.652, 6.378], [4.158, 6.378, 9.882], [9.346, 2.083, 6.352], [3.34, 6.514, 8.469], [2.411, 8.58, 6.443], [6.914, 4.845, 7.636], [6.917, 10.293, 12.608], [8.411, 7.38, 8.175], [0.56, 9.433, 10.125], [9.01, 8.728, 11.647], [1.756, 2.695, 10.634], [0.404, 7.352, 8.572], [8.251, 6.157, 5.852], [1.647, 2.975, 7.65], [6.047, 0.08, 6.286], [5.282, 10.462, 12.498], [5.942, 1.275, 8.623], [7.301, 3.965, 11.74], [10.173, 9.781, 6.027], [5.888, 10.42, 9.534], [8.738, 3.546, 5.868], [5.823, 3.262, 11.976], [0.667, 8.96, 8.592], [0.465, 7.673, 14.575], [4.992, 0.125, 10.874], [4.732, 9.02, 12.996], [5.178, 1.773, 20.195], [1.924, 4.474, 23.026], [8.921, 4.467, 23.032], [0.172, 0.332, 22.735], [0.178, 7.057, 24.128], [7.308, 7.971, 20.413], [5.332, 9.592, 20.816], [7.176, 5.582, 22.748], [8.925, 10.44, 18.709], [7.176, 0.333, 22.742], [5.427, 5.913, 24.559], [0.157, 3.054, 22.544], [3.674, 1.804, 24.128], [8.859, 3.724, 20.749], [1.922, 0.664, 24.545], [9.687, 4.244, 15.512], [5.421, 3.102, 24.512], [1.934, 9.359, 20.968], [1.933, 8.357, 24.491], [3.692, 8.306, 22.539], [0.169, 1.805, 24.127], [9.973, 0.894, 17.17], [3.682, 7.059, 24.127], [3.583, 9.808, 18.846], [8.928, 8.354, 24.505], [7.087, 9.348, 18.941], [1.928, 5.917, 24.551], [1.916, 3.104, 24.494], [5.428, 9.719, 23.023], [5.339, 5.713, 19.313], [8.924, 0.659, 24.552], [3.677, 0.333, 22.733], [5.432, 8.355, 24.502], [7.036, 2.911, 20.318], [3.692, 8.442, 20.46], [5.427, 4.468, 23.035], [0.53, 4.306, 18.779], [3.63, 3.053, 20.428], [1.934, 4.212, 20.969], [3.636, 8.394, 17.149], [5.419, 0.659, 24.55], [6.89, 5.039, 15.99], [3.848, 7.145, 18.806], [7.172, 1.805, 24.134], [5.456, 6.998, 20.803], [8.923, 9.718, 23.025], [3.672, 3.945, 13.28], [8.931, 5.912, 24.556], [3.682, 3.054, 22.546], [3.591, 4.534, 18.916], [3.68, 5.581, 22.743], [0.108, 8.226, 20.488], [5.21, 1.67, 17.36], [5.475, 4.29, 20.879], [6.855, 6.758, 18.618], [8.915, 3.102, 24.51], [7.17, 3.052, 22.549], [1.926, 9.723, 23.019], [8.913, 9.536, 20.812], [0.174, 5.58, 22.742], [4.152, 5.582, 14.652], [10.235, 1.28, 19.654], [0.255, 3.009, 20.358], [7.448, 1.355, 19.116], [2.022, 9.39, 16.599], [0.221, 9.22, 18.743], [5.536, 0.188, 18.84], [1.512, 6.654, 17.481], [0.172, 8.304, 22.542], [7.18, 7.059, 24.134], [10.182, 2.276, 15.789], [7.182, 8.303, 22.544], [1.554, 0.57, 18.12], [10.184, 1.562, 13.991], [8.547, 6.993, 15.359], [1.204, 6.442, 13.568], [0.565, 9.93, 12.699], [7.498, 4.854, 13.099], [8.294, 5.263, 14.827], [3.054, 7.096, 13.39], [4.577, 6.954, 16.063], [1.643, 6.831, 20.267], [1.654, 2.064, 16.13], [3.441, 2.26, 14.754], [6.961, 7.906, 16.786], [9.039, 7.005, 20.341], [0.098, 8.223, 16.621], [10.293, 5.269, 12.88], [1.881, 5.564, 18.91], [4.747, 3.756, 15.668], [6.497, 3.961, 18.575], [6.264, 3.14, 16.812], [8.701, 9.122, 17.065], [2.215, 1.985, 19.659], [5.33, 9.411, 17.029], [7.77, 2.425, 16.142]]}, "structure_after_r2SCAN": {"cell_angstrom": [10.5, 10.5, 30.0], "elements": "O O O O O O Si Si Si O O O Si O Si Si Si Si O O O O O Si O O O Si O O Si O O O Si O O O Si O O Si O O O O O Si Si O Si O O O O O Si O O Si O Si O Si Si Si O O Si O O O O Hf Hf O Hf Hf O O Hf O O O Hf O O O O O O O Hf O Hf O O O O O Hf Hf O O O Hf Hf Hf O Hf O Hf O O O Hf O Hf O O O O O Hf O O O O O Hf O O Hf O Hf O O O Hf O O Hf Hf O Tb O O Nb O O Nb O O O O Tb Tb O Tb O Nb O O Nb O O O O", "tags": "110011000000110100011000011101011011011011000001000010111000010101010111122221121222212121222121212221222112111121121212212111122212111111112212111111111111111111111111", "positions_angstrom": [[0.809, 7.495, 11.824], [3.902, 5.113, 10.899], [2.245, 6.961, 6.228], [9.739, 0.756, 5.441], [0.883, 1.634, 11.49], [7.28, 10.041, 10.101], [4.377, 3.445, 7.009], [8.325, 4.834, 6.79], [2.793, 5.748, 7.156], [3.972, 4.904, 6.377], [1.731, 2.239, 9.079], [9.006, 8.667, 5.769], [4.185, 3.789, 11.823], [4.494, 1.229, 13.435], [6.05, 4.673, 9.017], [7.898, 10.033, 11.581], [5.438, 9.182, 6.845], [8.047, 7.608, 6.566], [8.058, 1.578, 7.212], [3.207, 2.692, 11.163], [4.062, 7.654, 10.899], [2.16, 9.079, 7.978], [0.265, 2.458, 7.018], [9.608, 6.411, 8.8], [4.755, 3.789, 8.569], [7.074, 4.133, 10.083], [5.257, 6.785, 13.36], [0.024, 8.853, 11.583], [3.973, 8.956, 6.17], [8.82, 3.518, 11.589], [6.451, 1.424, 7.09], [8.843, 0.833, 11.78], [1.953, 5.442, 14.843], [10.213, 9.863, 7.648], [9.957, 4.67, 11.308], [0.863, 4.092, 10.739], [1.187, 9.284, 5.571], [5.68, 6.182, 9.446], [10.298, 0.992, 12.461], [9.506, 5.06, 7.902], [9.463, 5.879, 10.33], [4.2, 7.705, 12.522], [5.422, 9.258, 8.489], [1.712, 4.614, 7.628], [3.032, 2.526, 6.895], [6.487, 8.022, 6.439], [5.645, 2.652, 6.378], [4.15, 6.389, 9.892], [9.346, 2.083, 6.352], [3.34, 6.514, 8.469], [2.411, 8.58, 6.443], [6.914, 4.845, 7.636], [6.684, 10.17, 12.667], [8.411, 7.38, 8.175], [0.45, 9.452, 10.119], [8.877, 8.731, 11.697], [1.691, 2.689, 10.615], [0.404, 7.352, 8.572], [8.251, 6.157, 5.852], [1.647, 2.975, 7.65], [6.047, 0.08, 6.286], [5.076, 10.582, 12.485], [5.942, 1.275, 8.623], [7.238, 3.997, 11.671], [10.173, 9.781, 6.027], [5.818, 10.439, 9.537], [8.738, 3.546, 5.868], [5.764, 3.327, 11.973], [0.667, 8.96, 8.592], [0.144, 7.65, 14.462], [4.889, 0.22, 10.846], [4.289, 9.238, 12.971], [4.441, 2.347, 19.59], [1.149, 5.023, 22.563], [8.146, 5.017, 22.569], [-0.603, 0.881, 22.271], [-0.598, 7.606, 23.664], [6.504, 8.574, 19.942], [4.559, 10.117, 20.388], [6.4, 6.132, 22.284], [8.19, 10.999, 18.167], [6.4, 0.883, 22.278], [4.651, 6.462, 24.095], [-0.619, 3.603, 22.08], [2.898, 2.353, 23.664], [8.112, 4.276, 20.316], [1.147, 1.213, 24.081], [9.321, 4.715, 15.303], [4.646, 3.651, 24.048], [1.159, 9.92, 20.464], [1.157, 8.906, 24.027], [2.916, 8.855, 22.076], [-0.607, 2.354, 23.663], [9.457, 1.195, 16.621], [2.907, 7.608, 23.663], [2.877, 10.284, 18.382], [8.153, 8.904, 24.041], [6.36, 10.087, 18.588], [1.153, 6.466, 24.087], [1.14, 3.653, 24.03], [4.652, 10.268, 22.559], [4.602, 6.288, 18.773], [8.149, 1.208, 24.089], [2.902, 0.883, 22.269], [4.657, 8.904, 24.039], [6.285, 3.515, 19.863], [2.927, 8.969, 20.033], [4.652, 5.017, 22.572], [-0.213, 4.828, 18.303], [2.875, 3.628, 19.973], [1.18, 4.786, 20.5], [2.91, 8.802, 16.741], [4.644, 1.208, 24.087], [6.447, 5.371, 15.65], [2.988, 7.64, 18.454], [6.396, 2.354, 23.671], [4.697, 7.52, 20.32], [8.148, 10.267, 22.562], [3.648, 4.069, 13.316], [8.155, 6.461, 24.093], [2.906, 3.604, 22.082], [2.84, 5.065, 18.453], [2.904, 6.13, 22.279], [-0.708, 8.724, 20.034], [4.725, 1.921, 16.674], [4.717, 4.843, 20.408], [6.07, 7.468, 18.145], [8.14, 3.651, 24.047], [6.394, 3.601, 22.086], [1.15, 10.272, 22.556], [8.168, 10.108, 20.363], [-0.602, 6.129, 22.278], [3.951, 5.75, 14.636], [9.449, 1.878, 19.091], [-0.486, 3.569, 19.887], [6.733, 2.163, 18.345], [1.395, 9.905, 16.149], [-0.605, 9.694, 18.278], [4.765, 0.694, 18.315], [0.738, 7.279, 17.091], [-0.604, 8.854, 22.078], [6.404, 7.608, 23.67], [9.923, 2.732, 15.5], [6.406, 8.852, 22.081], [0.885, 0.965, 17.894], [10.178, 1.874, 13.798], [8.079, 7.443, 15.014], [1.018, 6.462, 13.517], [0.36, 9.985, 12.736], [7.373, 5.167, 12.8], [7.923, 5.668, 14.578], [2.886, 7.078, 13.253], [4.048, 7.194, 16.052], [0.793, 7.332, 19.848], [1.299, 2.474, 16.12], [3.295, 2.363, 14.877], [6.228, 8.316, 16.126], [8.199, 7.554, 19.937], [-0.634, 8.947, 16.054], [10.231, 5.24, 12.804], [1.124, 6.126, 18.448], [4.376, 4.079, 15.746], [5.917, 4.635, 18.205], [6.015, 3.438, 16.624], [7.848, 9.685, 16.591], [1.44, 2.476, 19.406], [4.587, 9.797, 16.577], [7.463, 2.885, 15.723]]}, "notes_on_the_results": {"known_limit": "Where our DFT code holds a lanthanide's 4f shell in the core, it uses pslibrary's PAW files with an added f projector. That projector was set by agreement with VASP, so a repeat in VASP isn't wholly independent. "}, "run_times": ["melt and quench of 2 cells with the learned potential PET-MAD, 64 runs (168 atoms): 2,110 to 5,756 s each on 4 vCPUs (AMD EPYC, Intel Xeon).", "r²SCAN relaxation in our DFT code, 128 runs (168 atoms): 141 to 1,227 s each on 16 vCPUs (AMD EPYC, Intel Xeon).", "HSE06 single point in our DFT code, 4 runs (168 atoms): 643 to 1,823 s each on 16 vCPUs (AMD EPYC, Intel Xeon)."]}